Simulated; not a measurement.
{"film": "amorphous In–Ga–Zn oxide (In:Ga:Zn = 5:1:6)", "defect": "one added H", "method": "Plane-wave PAW DFT in VASP 6.6.1, with the potentials In_d, Ga_d_GW, Zn, O and H, at 450 eV, in a periodic amorphous cell of about 72 metal atoms, made self-consistent at the one k-point (¼, ¼, ¼). Each run begins with a rough one in PBEsol, which in a charged cell gives a BRMIX warning, as it starts from neutral atoms. Every run is a single point at a structure that r²SCAN relaxed in our DFT code, in a cell that a learned potential had quenched. A defect's structure is a minimum from a search about one site. It needn't be the lowest there, nor its charge the stable one. The cell has one defect for about 100 O, and a uniform background cancels any charge. Its O are matched to the perfect film's by the least movement, which also names any vacant site, and a distance from the defect is from the nearest of that site and its H. r²SCAN and LAK are meta-GGAs, and HSE06 is a screened hybrid. A quadrupole coupling, as NMR sees it, is C_Q = eQV_zz/h, where V_zz is the largest principal value in size of the electric field gradient at the nucleus, with the atoms at rest and no spin. η is that tensor's asymmetry, from 0 to 1, and near 1 the sign of C_Q means little. Q is 2.85783 for ²H, −25.58 for ¹⁷O, 772 for ¹¹⁵In, 107 for ⁷¹Ga and 122 for ⁶⁷Zn, in mb (Pyykkö, Mol. Phys. 116, 1328, 2018), the last good to 8%. The cores are frozen, so their polarisation is left out. The atoms described are any H, any hydroxyl's O, the nearest metal to any H on metal and, where electrons are trapped, the nearby metal or pair of metals whose spheres gain most s electrons in r²SCAN. Beside an H, those must also match the metals that hold the electrons in our DFT code. If that leaves no O or no metal, the most changed one is added, which is that within 4 Å whose 1s level the defect moves most, up or down. In, Ga and Zn count as bonded to O within 2.65, 2.35 and 2.5 Å, and to H within 2.45, 2.2 and 2.25, and H to O within 1.3.", "film's_making": "The film is modelled by 7 cubic, periodic and stoichiometric cells of 162 atoms, with no surface and no hydrogen of their own. A learned potential cooled each from a melt, at 10 K/ps from 1,900 to 700 K, at no pressure. 1 more of this film's cells was dropped for beginning to crystallise. r²SCAN relaxed the cells to zero pressure, though a cube keeps a shear stress of about 1 GPa, and aged them: it put a vacancy (neutral, and +2) or a proton at each O, or a hydride beside each metal atom, relaxed, undid that and relaxed again, and kept any form that was over 0.04 eV lower with no O–O or metal–metal bond. A wider search can still find lower ones. A sputtered or ALD film isn't made so, and its structure may differ.", "known_errors": "Against PySCF's r²SCAN with all electrons in 11 small molecules, the gradients at In, Ga and Zn were on average 10 to 12% too small with the usual potentials, and 2 to 4% with semicore ones, which free the next s and p shells. With either they were about 4% too small at O, and 3% too large at H. In four cells of amorphous InGaZnO₄, semicore potentials raised In's by 10%, Ga's by 9% and Zn's by 4%. No value here is corrected for that. In five defects' cells with the usual potentials, a cutoff of 600 eV or four k-points moved an element's in r²SCAN by under 1% on average. No larger cell was tried, and no second code has repeated a film.", "lab_check": "Against seven measured couplings of Zn, Ga and O in crystalline oxides and hydroxides, r²SCAN's median miss was 20%, which misses our bar of 15%, LAK's 20% and HSE06's 18%. r²SCAN's were 20 to 26% too small at three Ga, 43% at the one Zn, and up to 17% too large at three O. With semicore potentials, which we tried afterwards, its median miss was 18%. We found none at In or H, or in a film.", "series": "Quadrupole couplings: added H atoms in amorphous In–Ga–Zn oxide (In:Ga:Zn = 5:1:6)", "cell": {"name": "cell 2, site 112", "atoms_with_no_defect": "In30 Ga6 Zn36 O90", "side_Å": 12.76, "film's_density_g/cm³": 6.14}, "charge": "−1", "hydrogen_is": "H on metal", "atoms_within_4_Å_of_the_defect_or_described_below,_by_their_numbers_in_this_cell,_xyz_in_Å": "H 162: 0.00 0.00 0.00; Zn 69: -0.13 1.21 -1.24; Zn 58: -0.43 -1.61 -0.53; Zn 55: -1.46 0.51 0.88; O 113: 2.01 0.92 -1.19; O 112: -1.96 -1.57 0.65; O 100: 0.73 2.21 1.18; O 87: -2.24 0.86 -1.04; O 75: -0.64 -0.06 2.74; O 151: 1.22 -2.53 -0.24; In 27: 2.71 -0.93 -0.27; O 82: 0.13 0.61 -3.11; O 84: 2.34 -0.99 1.98; O 105: -0.53 -2.19 -2.37; Zn 53: 2.05 2.58 -0.27; Zn 63: -1.10 -1.98 2.44; In 9: 1.26 0.79 2.98; O 144: -0.78 2.98 -1.88; O 123: -2.82 1.43 1.82; Ga 30: -0.65 -0.91 -3.68; Zn 64: -3.55 -0.51 -1.41; Zn 65: 1.39 -2.82 -2.23; Zn 56: 2.20 0.46 -3.16; O 98: 2.79 -1.44 -2.35", "about_this_form": ["This form came from a search for H on metal, which usually isn't the lowest at this charge: in r²SCAN a hydroxyl beside a metal–metal bond is often lower.", "The film doesn't go back once this defect is undone, so its changes include a lasting rearrangement."], "nuclei": [{"nucleus": "²H of atom 162", "is": "an H on metal", "neighbours_(and_how_many_O_each_metal_has)": "Zn at 1.74 Å (4 O), Zn at 1.74 Å (3 O), Zn at 1.77 Å (4 O); nearest O at 2.51 and 2.59 Å", "C_Q_MHz": {"r²SCAN": -0.026, "LAK": -0.027, "HSE06": -0.028}, "η": {"r²SCAN": 0.81, "LAK": 0.8, "HSE06": 0.81}}, {"nucleus": "¹⁷O of atom 112", "is": "the most changed O within 4 Å", "neighbours_(and_how_many_O_each_metal_has)": "Zn at 1.93 Å (3 O), Zn at 2.03 Å (4 O), In at 2.06 Å (4 O), Zn at 2.15 Å (4 O)", "from_the_defect_Å": 2.59, "in_the_perfect_film": "Zn at 1.93 Å (4 O), Zn at 1.95 Å (4 O), In at 2.03 Å (4 O), Zn at 2.43 Å (5 O)", "moved_from_there_Å": 0.27, "in_the_perfect_film_in_r²SCAN": {"C_Q_MHz": -2.46, "η": 0.8}, "C_Q_MHz": {"r²SCAN": -2.24, "LAK": -2.04, "HSE06": -2.46}, "η": {"r²SCAN": 0.68, "LAK": 0.75, "HSE06": 0.62}}, {"nucleus": "⁶⁷Zn of atom 69", "is": "the nearest metal to an H on metal", "neighbours": "O at 1.98, 1.99, 2.15 and 2.16 Å; H at 1.74 Å; nearest metal Zn at 2.60 Å", "from_the_defect_Å": 1.74, "in_the_perfect_film": "O at 1.90, 1.99, 1.99 and 1.99 Å; nearest metal Zn at 2.60 Å", "moved_from_there_Å": 0.22, "in_the_perfect_film_in_r²SCAN": {"C_Q_MHz": -14.3, "η": 0.44}, "C_Q_MHz": {"r²SCAN": 13.7, "LAK": 14.3, "HSE06": 14.5}, "η": {"r²SCAN": 0.66, "LAK": 0.68, "HSE06": 0.7}}], "other_atoms_within_4_Å": {"columns": "the atom (and its neighbours), its distance from the defect in Å, C_Q in MHz in the perfect film in r²SCAN, the same here in r²SCAN, LAK and HSE06, and η here in r²SCAN", "rows": ["Zn 58 (3 O and 1 H, was 4 O) 1.74 27.0 23.8 23.8 24.0 0.81", "Zn 55 (4 O and 1 H, was 4 O) 1.77 18.5 28.6 29.2 29.5 0.61", "O 113 (InZn3) 2.51 -2.28 2.79 2.61 2.95 0.80", "O 100 (In2Zn, was InZn2) 2.61 3.40 3.43 3.32 3.54 0.48", "O 87 (InZn3, was Zn4) 2.62 -3.56 3.49 3.23 3.68 0.40", "O 75 (InZn3) 2.81 -3.40 -3.62 -3.39 -3.84 0.46", "O 151 (In2Zn2) 2.82 0.36 -0.88 -0.90 -0.87 0.61", "In 27 (6 O) 2.87 -218 193 191 203 0.69", "O 82 (InGaZn2) 3.18 2.58 -1.94 -1.82 -2.08 0.51", "O 84 (In4) 3.22 -1.11 -1.17 -1.09 -1.25 0.25", "O 105 (GaZn2) 3.26 -2.84 -2.76 -2.63 -2.91 0.97", "Zn 53 (4 O) 3.31 -15.3 18.3 18.7 18.7 0.57", "Zn 63 (4 O) 3.33 -14.2 17.2 17.5 17.8 0.92", "In 9 (6 O, was 5 O) 3.33 -307 -351 -351 -373 0.34", "O 144 (In3Zn) 3.61 3.26 1.98 1.86 2.02 0.39", "O 123 (InZn3) 3.64 -3.25 2.38 2.26 2.50 0.71", "Ga 30 (4 O) 3.84 10.1 8.4 8.5 8.9 0.29", "Zn 64 (4 O, was 5 O) 3.86 -15.8 -16.3 -16.6 -17.1 0.47", "Zn 65 (4 O) 3.86 30.9 27.9 28.3 28.4 0.65", "Zn 56 (5 O) 3.88 24.6 22.2 22.8 22.4 0.59", "O 98 (In2Zn2) 3.92 -2.46 -2.50 -2.27 -2.77 0.13"]}, "run_times": ["r²SCAN ground state, with core levels and field gradients, in VASP, 2 runs (162 to 163 atoms): 599 to 638 s each on 16 vCPUs (AMD EPYC).", "LAK ground state, with core levels and field gradients, in VASP (163 atoms): 724 s on 16 vCPUs (Intel Xeon).", "HSE06 ground state, with core levels and field gradients, in VASP (163 atoms): 2,742 s on 16 vCPUs (Intel Xeon)."]}